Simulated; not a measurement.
{"formula": "CsRb2Bi2Cl9", "space_group": "P-3m1", "property": "orbital make-up of the electronic states", "method": {"name": "r²SCAN+rVV10, with Löwdin's projections of the states", "program": "our DFT code", "known_error": "In our tests on 61 crystals, our DFT code and VASP agreed within 0.05 eV on a centre and 1 point on a share nine times in ten, but another choice of orbitals often changes a share by 10 to 60% of itself, and typically moves a centre by 0.1 eV, or by 0.3 for an early metal's d and 0.7 for a metal's p."}, "notes": ["Our DFT code projects the states on free atoms' orbitals, made orthogonal by Löwdin's method, and our own script averages over energy, so counts and shares are approximate.", "A shell's centre is the mean energy of the middle 80% of its filled states, over all its element's atoms, and its marks are the means around their 10% and 90% points. Its count includes its share of the bonds, so a formally empty shell has one too.", "Energies are from the valence-band top, and states are counted down to −17 eV. A shell may have gaps between its marks, so its centre is a mean and needn't be a level. Weight in a distant band can pull a mark far out, and the centre too.", "The shares of the highest filled and the lowest empty state are means over any states that are degenerate with them. Those within 0.3 eV can differ, since a flatter band nearby can outweigh that state.", "The rest of the states lies in shells that aren't named, such as most elements' outer s, or in no orbital, as between the atoms. Most metals' empty p shells aren't projected on, so their neighbours' counts and shares take in part of that weight.", "The empty d shell of Cs isn't projected on, so the other atoms' shares take in part of that weight.", "These states are calculated without spin–orbit coupling, which would split Bi 6p, Cs 5p and Rb 4p.", "The remaining notes are on the crystal's structure and ground state.", "Without spin–orbit coupling, the gap in r²SCAN+rVV10 of a compound of Pb, Bi or Po can be far wider than the real one, as it is in PbTe and Bi₂Te₃.", "With spin–orbit coupling a gap in r²SCAN+rVV10 is usually too narrow, so it needn't be nearer the real one than the gap without."], "values": {"filled_shells": {"Cs 5p": {"electrons_per_atom": 6.0, "centre_eV": -7.01, "lower_mark_eV": -7.1, "upper_mark_eV": -7.0}, "Rb 4p": {"electrons_per_atom": 6.0, "centre_eV": -9.78, "lower_mark_eV": -9.8, "upper_mark_eV": -9.7}, "Bi 6s": {"electrons_per_atom": 2.0, "centre_eV": -9.15, "lower_mark_eV": -14.0, "upper_mark_eV": -1.0}, "Bi 6p": {"electrons_per_atom": 1.9, "centre_eV": null, "lower_mark_eV": null, "upper_mark_eV": -2.6}, "Cl 3p": {"electrons_per_atom": 5.5, "centre_eV": -2.05, "lower_mark_eV": -3.7, "upper_mark_eV": -1.2}}, "shares_within_0.3_eV_of_the_valence_band_top_percent": {"Cl 3p": 79, "Bi 6s": 19, "Bi 6p": 1, "the rest": 1}, "shares_within_0.3_eV_of_the_conduction_band_bottom_percent": {"Bi 6p": 67, "Cl 3p": 21, "Bi 6s": 1, "the rest": 12}, "shares_of_the_highest_filled_state_percent": {"Cl 3p": 79, "Bi 6s": 21, "the rest": 1}, "shares_of_the_lowest_empty_state_percent": {"Bi 6p": 67, "Cl 3p": 19, "Bi 6s": 1, "the rest": 13}}, "structure": {"cell": {"a": 7.484, "c": 9.303}, "sites": [["Cs", "1a", 0, 0, 0], ["Rb", "2d", "1/3", "2/3", 0.3477], ["Bi", "2d", "1/3", "2/3", 0.8065], ["Cl", "3e", 0.5, 0, 0], ["Cl", "6i", 0.166, 0.834, 0.6563]], "relaxed_in": "r²SCAN+rVV10", "starting_structure": "a calculated one, made by putting other elements into a structure from the Materials Project or the Crystallography Open Database and relaxing it with the learned potential PET-OMat"}, "ground_state": {"method": "r²SCAN+rVV10", "program": "our DFT code", "energy_above_hull_meV_per_atom": 26, "magnetic_order": "none"}, "notes_on_the_results": {"notes": ["Part of Bi 6p lies far down, among the s bands, which pull its lower mark down to −14.5 eV, and can pull its centre too, which comes out at −5.22 eV, so neither is given as a value.", "The highest energy at which Cs 5p holds most of the states is −6.94 eV, and the next band begins 2.45 eV above that. The highest energy at which Rb 4p holds most of the states is −9.74 eV, with no empty range between that and the next filled states.", "The remaining notes are on the crystal's structure and ground state.", "The crystal's relaxation began in space group P321 with 14 atoms in the primitive cell, and ended within 0.03 Å of the higher symmetry of space group P-3m1."]}, "run_times": {"this_property": ["Our DFT code, r²SCAN+rVV10 single point with density of states (14 atoms, 48 k-points, 486-point k-mesh for the density of states): 98 s on 16 vCPUs (Intel Xeon)."]}}